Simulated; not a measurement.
{"formula": "Ag3Cu3P2S8", "space_group": "P1", "property": "point defect", "of": {"defect": "As on S's site", "site": ["S", "1a", 0.859, 0.8161, 0.278]}, "method": {"name": "HSE06 supercell at one k-point, with the atoms held where r²SCAN left them after a search in PBEsol, and corrected for its size", "program": "VASP 6.6.1, with our DFT code for the band gap and the permittivities, and pydefect 0.10.1 for the correction", "known_error": "Only two deep acceptors' levels were checked, which were 0.06 and 0.13 eV deeper than measured."}, "notes": ["Each charge's spin was chosen at a k-point that splits degenerate levels, and in PBEsol unless another came close there, so a higher one may be the true one. Only the nearest neighbours are listed, so longer bonds may be left out.", "The remaining notes are on the crystal's structure and ground state.", "r²SCAN puts Cu's and Ag's filled d levels too high, so such a compound's gap is typically 0.6 to 1.1 eV too narrow, and can close."], "caution": "Some of these results are doubtful; see the notes after them.", "structure": {"cell": {"a": 6.261, "b": 6.365, "c": 7.705, "alpha": 89.59, "beta": 89.63, "gamma": 89.48}, "sites": [["Ag", "1a", 0, 0, 0], ["Ag", "1a", 0.0079, 0.474, 0.7398], ["Ag", "1a", 0.4834, 0.2983, 0.4914], ["Cu", "1a", 0.0023, 0.4863, 0.2464], ["Cu", "1a", 0.4877, 0.8577, 0.7512], ["Cu", "1a", 0.494, 0.8416, 0.2468], ["P", "1a", 0.4944, 0.3482, 0.0019], ["P", "1a", 0.9805, 0.974, 0.4919], ["S", "1a", 0.313, 0.9351, 0.4967], ["S", "1a", 0.3624, 0.5026, 0.2161], ["S", "1a", 0.4001, 0.0326, 1.0012], ["S", "1a", 0.4005, 0.5022, 0.7772], ["S", "1a", 0.821, 0.363, 0.0141], ["S", "1a", 0.8521, 0.8471, 0.7159], ["S", "1a", 0.859, 0.8161, 0.278], ["S", "1a", 0.8894, 0.2846, 0.4752]], "relaxed_in": "r²SCAN", "starting_structure": "a calculated one from the Materials Project"}, "values": {"host_band_gap_eV": 2.33, "stable_charges": [0, -1], "further_charges_may_be_stable": true, "transition_levels": [{"charges": "0/-1", "above_valence_band_eV": 0.93, "below_conduction_band_eV": 1.41}]}, "ground_state": {"method": "r²SCAN", "program": "our DFT code", "energy_above_hull_meV_per_atom": 6, "magnetic_order": "none"}, "notes_on_the_results": {"notes": ["Charges from +3 to −1 were calculated, in a supercell of 64 atoms whose images lie 11.8 Å apart. There, at one mean-value k-point, away from Γ, VASP relaxed 16 defect structures with PBEsol, and then, with r²SCAN, the best at each charge that the defect held. A relaxation stops, often at its first step in the second functional, once it is predicted to gain under 4 meV more in the first or 8 meV in the second, and that gain is counted. One that runs out of steps may have up to 50 meV left. The size correction (after Kumagai and Oba) uses a static permittivity of 9.3 to 9.9 by axis. Of three sites it is on the one that is lowest at a charge of −1, by 0.03 and 0.03 eV in PBEsol. Its other charges were started only there, and on another site its levels may differ. Of the eight sites that S has, only three were calculated.", "VASP then ran HSE06 on three of the defect's structures and on the perfect cell, with the atoms held. Those are the states that were stable in r²SCAN or might become so, and the hybrid hasn't tested any other charge. The valence-band top is the perfect cell's highest level, moved by r²SCAN's step from its k-point to the true top, and the gap of 2.3 eV is HSE06's by our DFT code.", "A charge of +1 isn't counted, since its last carriers may belong to the host, and stay near the defect only in so small a cell. But it may be a real state of the defect.", "As the Fermi level rises through the gap, the defect's charge seems to go from +1 to 0, then −1. (+1/0) isn't settled, and came out 0.18 eV above the valence-band top and 2.16 eV below the conduction-band bottom. (0/−1) lies 0.93 eV above the valence-band top and 1.41 eV below the conduction-band bottom.", "Counting from the valence-band top, the study from r²SCAN's energies, in the same gap, has (0/−1) at 1.07 eV.", "At a charge of −1, it has 1 P at 2.22 Å, 2 Cu at 2.33 Å and 1 Ag at 2.52 Å, where S had 1 P at 2.09 Å, 2 Cu at 2.30 Å and 1 Ag at 2.59 Å. At a charge of 0, with one unpaired electron and 51% of the atoms' spin on one As and one Cu, it has 1 P at 2.25 Å, 2 Cu at 2.32 to 2.35 Å and 1 Ag at 2.59 Å, where S had 1 P at 2.09 Å, 2 Cu at 2.30 Å and 1 Ag at 2.59 Å. At a charge of +1, with two unpaired electrons and 44% of the atoms' spin on one As and one Cu, it has 1 P at 2.28 Å, 2 Cu at 2.38 Å and 1 Ag at 2.61 Å, where S had 1 P at 2.09 Å, 2 Cu at 2.30 Å and 1 Ag at 2.59 Å.", "At a charge of +1, HSE06 leaves a force of 0.8 eV/Å, net of any in the perfect cell, on an atom, so that state might gain up to some tenths of an eV by relaxing."]}, "run_times": {"this_property": ["Our DFT code, r²SCAN single point (16 atoms, 36 k-points): 21 s on 4 vCPUs (AMD EPYC).", "Our DFT code, HSE06 single point with band energies (16 atoms, 54 k-points, bands at 4 k-points): 3.0 min on 32 vCPUs (AMD EPYC).", "Our DFT code, r²SCAN single point with band energies (16 atoms, 64 k-points, bands at 4 k-points): 13 s on 16 vCPUs (AMD EPYC).", "Our DFT code, r²SCAN DFPT Γ-point phonons, permittivity and Born charges with their ground state (16 atoms, 54 k-points, further k-points of its own for the field's response): 3.4 min on 16 vCPUs (AMD EPYC).", "pydefect, finite-size charge corrections, 21 runs: 2 to 4 s each on 4 vCPUs, summing to 47 s.", "Its runs, timed or not, include those on the perfect crystal, and the semilocal search for the defect's structures."]}}